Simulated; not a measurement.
{"formula": "W2Mo", "space_group": "I4/mmm", "property": "relaxed structure and formation energy", "method": {"name": "r²SCAN", "program": "dft", "known_error": "On alloys and other crystals with few anions or none in our tests, it missed measured formation enthalpies by 0.05 eV per atom and volumes by 1.5% on average. Its competing phases and elements may have used any of our builds. Put on one zero, their energies agreed within 0.13 meV per atom in nine of ten, but about one magnetic run in fifty ended in another state."}, "notes": ["A learned potential took the relaxation's first steps, and DFT finished it. No distortion of lower symmetry was looked for, except any that an order of spins or orbitals brings, so the crystal may be unstable against one.", "The values with spin–orbit coupling rest on a further run, with no atom moved. All the others leave it out.", "The hull is built from a list of measured and predicted phases of these elements, in the same method. Most of those were relaxed by a learned potential and then loosely by DFT, which in a few left the potential's cell as it was.", "In our tests the cohesive energies of 22 transition metals missed by 0.4 eV per atom on average, and a compound carries its elements' errors in proportion.", "The states at the Fermi level are averaged over about 0.1 eV.", "The formation energy is relative to bcc W and bcc Mo."], "values": {"formation_energy_eV_per_atom": -0.003, "energy_above_hull_meV_per_atom": 2, "cohesive_energy_eV_per_atom": 7.19, "band_gap_eV": 0.0, "states_at_fermi_level_per_eV_per_atom": 0.43, "unenhanced_sommerfeld_coefficient_mJ_per_K2_per_mol_of_atoms": 1.01, "density_g_per_cm3": 16.23, "volume_Å3_per_atom": 15.81, "magnetic_order": "none", "formation_energy_with_spin_orbit_eV_per_atom": 0.005, "band_gap_with_spin_orbit_eV": 0.0, "states_at_fermi_level_with_spin_orbit_per_eV_per_atom": 0.42, "dimensions_of_bonding": 3, "is_polar": false, "nearest_neighbours_Å": {"W–Mo": 2.74}, "neighbours": {"W": "5 Mo (4 at 2.74 and 1 at 3.16 Å) and 9 W (4 at 2.74 and 5 at 3.16 Å)", "Mo": "10 W (8 at 2.74 and 2 at 3.16 Å) and 4 Mo at 3.16 Å"}, "lowest_mixture_of_other_formulas": [{"formula": "WMo", "space_group": "Pm-3m", "share_of_atoms": 0.556, "formation_energy_eV_per_atom": -0.008, "structure_is_from": "OQMD"}, {"formula": "W7Mo", "space_group": "R-3m", "share_of_atoms": 0.444, "formation_energy_eV_per_atom": -0.003, "structure_is_from": "Alexandria"}], "energy_above_that_mixture_meV_per_atom": 2}, "structure": {"cell": {"a": 3.162, "c": 9.49}, "sites": [["W", "4e", 0, 0, 0.3335], ["Mo", "2a", 0, 0, 0]], "relaxed_in": "r²SCAN", "before_relaxation": {"source": "a calculated one from the Alexandria database", "space_group": "I4/mmm", "cell": {"a": 3.18, "c": 9.526}, "sites": [["W", "4e", 0, 0, 0.3333], ["Mo", "2a", 0, 0, 0]]}}, "notes_on_the_results": {"notes": ["Another structure of this formula, one from Alexandria in space group Fmmm, lies 3 meV per atom above the crystal, which counts as a tie, and has nearly the same volume.", "No lower state came from starting with parallel or opposed spins."]}, "run_times": {"relaxation_and_ground_state": ["The learned potential PET-MAD, first guess at the structure, which DFT may not use (3 atoms): 15 s on 4 vCPUs (AMD EPYC).", "r²SCAN single point, 9 runs: from 7 s (3 atoms, 800 k-points, light settings) to 24 s (6 atoms, 400 k-points, spin-polarised, light settings) on 4 vCPUs (Intel Xeon), summing to 1.9 min.", "r²SCAN relaxation (3 atoms, 800 k-points, 6 steps): 15 s on 4 vCPUs (Intel Xeon).", "r²SCAN relaxation (3 atoms, 4,608 k-points, 6 steps): 9 s on 16 vCPUs (Intel Xeon).", "r²SCAN single point with band energies (3 atoms, 972 k-points, bands at 387 k-points): 12 s on 4 vCPUs (Intel Xeon).", "r²SCAN single point with density of states (3 atoms, 3,087 k-points): 20 s on 4 vCPUs (Intel Xeon).", "r²SCAN+SOC single point with density of states (3 atoms, 3,087 k-points): 14 s on 16 vCPUs (Intel Xeon).", "Together these used 18 vCPU-minutes."]}}